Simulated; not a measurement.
{"formula": "Cs2SiS3", "space_group": "C2/m", "property": "Seebeck coefficient against doping and temperature", "of": {"carriers": "electrons"}, "method": {"name": "Boltzmann equation at a constant relaxation time, on r²SCAN's bands with spin–orbit coupling and without rVV10", "program": "The DFT code and BoltzTraP2 26.3.1", "known_error": "In our only tests with gaps over 1 eV in r²SCAN, on three oxides and TiCoSb, whose gaps reach 2.2 eV, it fell short of all 14 measured coefficients, typically by a third. Our checks add no k-points between the lines that a note describes, so a value can occasionally be off by several times what they show, above all where many bands cross near an edge, as in a supercell."}, "notes": ["Each mass is that of one parabolic band with as many electrons and the same conductivity or Seebeck coefficient.", "The values without an axis are for grains of all orientations side by side. In so low a symmetry the axes are the conductivity's principal ones, which are found anew at each doping and temperature.", "While one sign of carrier conducts, the coefficient depends on how the relaxation time changes with energy, and not on its length. The second set of values has scattering in proportion to the density of states, which in doped crystals missed measurements by more, nearly always falling short, and sometimes had the wrong sign.", "The highest power factor is sought among the dopings of 10¹⁷ to 10²¹ per cm³ that give the coefficient the carriers' own sign, and leave the Fermi level within 0.5 eV of the gap.", "Doping only moves the Fermi level in the static crystal's bands, which is crude at 10²¹ per cm³. Phonon drag and polarons are left out, and whether the crystal can be so doped or so heated isn't calculated.", "The remaining notes are on the crystal's structure and ground state.", "The gap in r²SCAN+rVV10 is typically 20 to 30% too narrow, by our tests."], "values": {"net_doping_per_cm3": [1e+18, 1e+19, 1e+20, 1e+21], "seebeck_coefficient_microvolt_per_K": {"300 K": [-571, -373, -181, -40], "600 K": [-644, -446, -250, -71], "900 K": [-685, -487, -289, -101]}, "seebeck_coefficient_with_scattering_by_density_of_states_microvolt_per_K": {"300 K": [-538, -340, -149, 1], "600 K": [-603, -405, -208, -24], "900 K": [-643, -445, -247, -60]}, "seebeck_coefficient_by_axis_microvolt_per_K": {"best conducting": {"300 K": [-562, -364, -173, -37], "600 K": [-636, -438, -242, -64], "900 K": [-674, -476, -278, -85]}, "second": {"300 K": [-584, -386, -194, -53], "600 K": [-662, -464, -267, -85], "900 K": [-700, -502, -304, -112]}, "third": {"300 K": [-584, -386, -190, -25], "600 K": [-648, -450, -252, -69], "900 K": [-695, -497, -300, -126]}}, "conductivity_over_relaxation_time_1e18_per_ohm_m_s": {"300 K": [0.018, 0.18, 1.8, 14], "600 K": [0.016, 0.16, 1.6, 11], "900 K": [0.013, 0.13, 1.2, 9.3]}, "conductivity_over_relaxation_time_by_axis_1e18_per_ohm_m_s": {"best conducting": {"300 K": [0.033, 0.33, 3.2, 22], "600 K": [0.027, 0.27, 2.6, 18], "900 K": [0.021, 0.21, 2.0, 14]}, "second": {"300 K": [0.011, 0.12, 1.2, 12], "600 K": [0.012, 0.12, 1.2, 9.9], "900 K": [0.01, 0.1, 0.99, 8.1]}, "third": {"300 K": [0.0096, 0.097, 1.0, 7.8], "600 K": [0.0091, 0.091, 0.9, 6.4], "900 K": [0.0075, 0.075, 0.73, 5.5]}}, "fermi_level_above_the_conduction_band_bottom_eV": {"300 K": [-0.11, -0.05, 0.02, 0.18], "600 K": [-0.27, -0.15, -0.03, 0.16], "900 K": [-0.46, -0.28, -0.1, 0.13]}, "conductivity_mass_in_electron_masses": {"300 K": [1.6, 1.6, 1.6, 2.0], "600 K": [1.8, 1.8, 1.8, 2.5], "900 K": [2.2, 2.2, 2.3, 3.0]}, "seebeck_mass_in_electron_masses": {"300 K": [1.8, 1.8, 1.8, 1.3], "600 K": [1.6, 1.6, 1.6, 1.2], "900 K": [1.5, 1.5, 1.4, 1.2]}, "highest_power_factor_over_relaxation_time_1e10_W_per_m_K2_s": {"300 K": 6.0, "600 K": 11, "900 K": 14}, "doping_at_that_power_factor_per_cm3": {"300 K": 1e+20, "600 K": 3e+20, "900 K": 3e+20}, "seebeck_coefficient_at_that_power_factor_microvolt_per_K": {"300 K": -154, "600 K": -174, "900 K": -186}, "gap_of_these_bands_eV": 3.43}, "structure": {"cell": {"a": 13.57, "b": 7.123, "c": 9.83, "beta": 124.89}, "sites": [["Cs", "4i", 0.0782, 0, 0.3569], ["Cs", "4i", 0.2979, 0, 0.1865], ["Si", "4i", 0.3881, 0, 0.8252], ["S", "4g", 0, 0.2734, 0], ["S", "4i", 0.2186, 0, 0.7796], ["S", "4i", 0.392, 0, 0.6174]], "relaxed_in": "r²SCAN+rVV10", "starting_structure": "a calculated one from the Materials Project"}, "ground_state": {"method": "r²SCAN+rVV10", "program": "dft", "energy_above_hull_meV_per_atom": 0, "magnetic_order": "none"}, "notes_on_the_results": {"notes": ["The bands have a gap of 3.43 eV, against a gap of 3.43 eV without spin–orbit coupling.", "Within 0.3 eV of their bottom, the conduction bands have minima at the zone-boundary point k = (1, 0, −0.5) (one valley). Here k is in the reciprocal axes of the conventional cell. Valleys with a barrier of under 15 meV between them count as one. Where two bands cross, the interpolation can make the crossing look like a valley.", "The sums count the calculated bands' states within 1.2 eV of the band edges, with BoltzTraP2's limit on the Fermi function's argument (fd._FD_XMAX) set to 60. For the second set, our script finds the mean squared velocity at each energy in bins of 0.005 meV, on up to eight randomly shifted k-meshes.", "BoltzTraP2 interpolated the bands from 321 k-points that symmetry leaves distinct, and misses further points near the edges by about 2 meV. The crystal's lattice planes lie up to 8.1 Å apart, so each k-point near a band edge was put on a line of 16 across the zone, at right angles to those planes. As a check, the sums were repeated with lines of half as many, and with a Fourier series that is smoother from one line to the next, each time with other random shifts. That changes the given tables of Seebeck coefficients and conductivities by 2% or less, with a coefficient's size taken as at least 86 μV/K and at most 500."]}, "run_times": {"this_property": ["r²SCAN single point, 2 runs (12 atoms): 10 s (30 k-points) and 18 s (108 k-points) on 4 vCPUs (AMD EPYC).", "r²SCAN single point with band energies, 2 runs (12 atoms, 30 k-points): 7 s (bands at 48 k-points) and 9 s (bands at 73 k-points) on 16 vCPUs (AMD EPYC).", "r²SCAN+SOC single point with band energies, 2 runs (12 atoms, 30 k-points): 19 s (bands at 35 k-points) and 45 s (bands at 104 k-points) on 16 vCPUs (Intel Xeon).", "r²SCAN+SOC single point with band energies (12 atoms, 30 k-points, bands at 220 k-points): 46 s on 16 vCPUs (Intel Xeon).", "BoltzTraP2, band interpolation and Boltzmann transport, 3 runs (12 atoms, 13 bands): from 8 s (321 irreducible k-points) to 9 s (165 irreducible k-points) on 4 vCPUs (AMD EPYC), summing to 26 s.", "BoltzTraP2, band interpolation and search for valleys (12 atoms, 13 bands, 107 irreducible k-points): 2 s on 4 vCPUs (AMD EPYC).", "Together these used 37 vCPU-minutes."]}}